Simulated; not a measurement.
{"step": "Mo(NH2)(Cp)* → Mo(NH2)* + (Cp)*", "abbreviations": {"Cp": "cyclopentadienyl, C5H5"}, "face": "β-Mo₂N(001)", "about": "Part of a network of reactions for the thermal atomic layer deposition of Mo2N on itself. The slab was cut from the crystal at rev-vdW-DF2's lattice (a = 4.244, c = 7.987 Å), and is 10.3 Å thick, with its lowest 67% of atoms held and Mo and N outermost. In rev-vdW-DF2 it had the lowest surface energy of 12 endings with the film's own formula, of 8 low-index faces that aren't polar, each in its smallest cell. In rev-vdW-DF2's tests of this slab with Cl, CO and an adatom, a finer k-mesh than the energies' moved an energy of adsorption by up to 0.03 eV (1.3%), a wider cell (where the site was the same) by 0.01 eV (0.4%), and more held layers by 0.01 eV (0.6%), where the percentages are of those energies' mean size. In rev-vdW-DF2 3.5% of the bulk crystal's phonon modes are imaginary, down to 125i cm⁻¹, so it may distort, though this slab didn't. By that functional's static energies this ending would take up more N wherever the film is stable, so a lone fragment here binds to a face that would probably be partly covered. Vibrations are taken on a rigid slab, so by the reduced mass the stretch of a bond to one of its N, other than H's, can be a quarter or more too low. The film is taken to be this form of the crystal, though it may grow in another, or be amorphous.", "method": "Plane-wave PAW DFT in our DFT code. rev-vdW-DF2 made the structures and vibrations, from starts that learned potentials proposed, and r²SCAN+rVV10, optB88-vdW and RPBE are single points on those structures. optB88-vdW is close kin to rev-vdW-DF2, so their agreement shows little, and RPBE has no dispersion, so it binds large fragments too weakly. A star marks what is adsorbed. Each fragment is alone in its cell on a clean face, where a film that grows is crowded and rough. Energies are electronic, with no zero-point energy unless they say so. The slab is Mo72N36, with its lowest 72 atoms held, in a cell of 1.08 nm² by 27.5 Å, with a dipole correction. Its k-mesh is 2×2 shifted for structures and 3×3 shifted for energies, which are extrapolated from a Gaussian smearing of 0.2 eV. Each energy had a search for lower electronic states. rev-vdW-DF2's also tested for a magnet, and the other methods have spin only where it found one. Wavenumbers are with the slab held still, so by the reduced mass the stretch of a bond to one of its atoms is too low, by up to about half where that atom is much the lighter. Reactants and products are each at their lowest found, and apart, from runs that aren't among those timed here. Atoms count as bonded within 1.22 times the sum of their covalent radii plus 0.1 Å, and hollows of different stacking aren't told apart.", "search": "The learned potential PET-MAD began 32 scans, and refined the lowest. Another learned potential climbed from 32 copies of the lowest tops. DFT tried 1 of the lowest paths, and a lower one may exist. Moves between sites and conformers are taken to be faster than the step. One calculator jumped between all these structures, which is the likely cause of any warning on its trajectory's energy.", "known_errors": ["Against 15 barriers of small molecules on Ru, Rh, Ir and NiAl, derived from measurements (three are those of functionals that match molecular beams, one of them RPBE), the mean absolute error was 0.41 eV (46% of the mean size) in rev-vdW-DF2, 0.50 (55%) in r²SCAN+rVV10, 0.35 (39%) in optB88-vdW and 0.16 (18%) in RPBE. On average rev-vdW-DF2 put the 7 from the gas 0.56 eV (77%) too low, the 5 splittings on the surface 0.29 eV (31%) too low and the 3 recombinations 0.28 eV (22%) too high. In rev-vdW-DF2, 29 differences between them of over 0.2 eV (0.87 on average) were 58% off, and 86% had the right sign. So rev-vdW-DF2 missed our pass mark (0.2 eV and 25%, with differences under 50% off and 85% right in sign). RPBE met it. Trends between faces are barely tested. No measured case had a halogen, a precursor or a large ligand, or was on Mo or a silicide.", "In all 26 whole reactions that were checked against tabulated enthalpies (of metal halides, carbonyls and RuO₄), all four methods put the way from the gaseous precursor to the film too far uphill, by a mean 1.6 to 1.9 eV a molecule (47% to 57% of the mean size). Their spread doesn't show this error, and how it's shared among the steps is unknown.", "A random 162 steps were searched again on PET-MAD alone, about three times as hard and from another seed. In rev-vdW-DF2 its top was over 0.1 eV lower (about 14% of a typical barrier) in 24, and that much higher in 11. Only 10 of the lower ones were converged saddles that lead to the products, and those were at most 0.5 eV lower.", "As a test of the program alone, VASP made r²SCAN+rVV10 single points on the same structures for 1099 steps of smaller fragments without spin. Its barriers differed from our DFT code's by a mean 0.004 eV (0.6% of their mean size), and by at most 0.03."], "outcome": "The top is a saddle that was converged on DFT's forces, with a negative curvature along its mode. DFT relaxations from its two sides gave the structures before and after it. Those could stop at 0.05 eV/Å, so either may be a shelf and no true minimum. It's the highest point of a path of several stages, not all of which DFT followed.", "top_above_the_reactants_eV": {"rev-vdW-DF2": 1.44, "r²SCAN+rVV10": 1.57, "optB88-vdW": 1.34, "RPBE": 1.7, "range": "0.36 eV, 24% of their mean size (0.23 eV without RPBE)"}, "reaction_energy_eV": {"rev-vdW-DF2": 0.82, "r²SCAN+rVV10": 0.85, "optB88-vdW": 0.82, "RPBE": 1.29, "range": "0.47 eV, 50% of their mean size (0.03 eV without RPBE)", "signs": "agree"}, "rates": {"about": "By transition-state theory, at kT/h over the highest in free energy of the top and the two sides, with no tunnelling, diffusion or count of equivalent paths. Where two fragments meet, a constant is per site, and is to be multiplied by both coverages. The adsorbate's atoms vibrate harmonically on a rigid slab, with imaginary modes and those under 50 cm⁻¹ raised to that, which understates the entropy of what is loosely bound.", "°C": [200, 300, 400], "forward": {"rev-vdW-DF2_zero_point_change_to_the_top_eV": -0.07, "rev-vdW-DF2_prefactor_over_the_top_at_300_°C_per_s": "6.7e+12", "log10_rate_constant_per_s": {"rev-vdW-DF2": [-1.9, 0.8, 2.6], "r²SCAN+rVV10": [-3.2, -0.3, 1.7], "optB88-vdW": [-0.8, 1.7, 3.4], "RPBE": [-4.6, -1.5, 0.7], "range": [3.8, 3.2, 2.7], "range_without_RPBE": [2.4, 2.0, 1.7]}}, "backward": {"rev-vdW-DF2_zero_point_change_to_the_top_eV": 0.0, "rev-vdW-DF2_prefactor_over_the_top_at_300_°C_per_s": "1.3e+13", "log10_rate_constant_per_s": {"rev-vdW-DF2": [6.5, 7.7, 8.5], "r²SCAN+rVV10": [5.4, 6.8, 7.8], "optB88-vdW": [7.6, 8.6, 9.3], "RPBE": [8.8, 9.6, 10.1], "range": [3.4, 2.8, 2.3], "range_without_RPBE": [2.2, 1.8, 1.5]}}}, "in_rev-vdW-DF2": {"apart": {"Mo(NH2)(Cp)*": "Mo to 4 Mo; C to 1 Mo; H to 1 Mo; N to 1 Mo", "Mo(NH2)*": "Mo to 5 Mo and 1 N; N to 1 Mo", "(Cp)*": "C to 1 Mo (×2); C to 2 Mo (×2); H to 1 Mo (×2)"}, "along_the_path": {"before": {"eV_against_the_top_on_the_structures_mesh": -0.68, "parting_Mo1–C4_Å": 2.36, "bonded": "Mo to 4 Mo; C to 1 Mo (×4); N to 1 Mo"}, "top": {"eV_against_the_top_on_the_structures_mesh": 0.0, "parting_Mo1–C4_Å": 3.67, "bonded": "Mo to 4 Mo; C to 1 Mo (×2); C to 2 Mo; N to 1 Mo"}, "after": {"eV_against_the_top_on_the_structures_mesh": -0.37, "parting_Mo1–C4_Å": 4.26, "bonded": "Mo to 5 Mo; C to 1 Mo (×2); C to 2 Mo (×2); H to 1 Mo (×2); N to 1 Mo"}}, "at_the_top": {"bonds_to_the_slab_Å": {"Mo1–Mo(s)": [2.39, 2.55, 2.81, 2.82], "C2–Mo(s)": [2.44], "C8–Mo(s)": [2.41], "C10–Mo(s)": [2.35, 2.68], "N12–Mo(s)": [2.17]}, "own_bonds_Å": {"C2–C4": 1.43, "C4–C6": 1.4, "C6–C8": 1.44, "C2–C10": 1.45, "C8–C10": 1.47, "Mo1–N12": 2.11}, "bader_charge_e": -0.81, "bader_charges_e": {"Mo1": 0.32, "C2": -0.16, "C4": -0.03, "C6": -0.08, "C8": -0.2, "C10": -0.23, "N12": -1.18}, "work_function_eV": {"clean": 4.15, "with_it": 3.63}, "d_band_centre_of_the_bonded_atoms_when_clean_eV": -0.29, "largest_move_of_a_slab_atom_Å": 0.15, "wavenumbers_cm-1": "70i 84 94 124 155 172 178 199 249 264 354 469 559 574 575 671 679 680 715 728 789 797 824 900 932 979 1028 1041 1063 1200 1271 1312 1366 1396 1474 2694 2954 3077 3115 3123 3304 3399", "structure_Å": "Mo1 0.00 0.00 1.40; C2 -1.47 -4.28 2.22; H3 -2.53 -4.23 2.47; C4 -0.47 -3.39 2.72; H5 -0.68 -2.44 3.21; C6 0.80 -3.94 2.49; H7 1.74 -3.50 2.80; C8 0.64 -5.20 1.83; H9 1.34 -6.04 1.99; C10 -0.80 -5.44 1.68; H11 -1.24 -6.46 1.84; N12 1.14 1.70 1.91; H13 2.01 1.45 2.40; H14 0.79 2.58 2.29; Mo(s) 1.40 1.80 -0.25; Mo(s) -1.58 -1.11 -0.26; Mo(s) 1.40 -1.10 -0.20; Mo(s) -1.48 1.72 -0.26; Mo(s) -1.55 -4.27 -0.22; Mo(s) 1.36 -4.24 -0.27; Mo(s) -1.54 -7.10 -0.29"}}, "run_times": ["a search for a fragment's poses with the learned potential PET-MAD (122 atoms): 978 s on 16 vCPUs (AMD EPYC).", "a search for a step's saddles with the learned potential PET-MAD (122 atoms): 1,611 s on 16 vCPUs (AMD EPYC).", "rev-vdW-DF2 search for a saddle and its ends in our DFT code, with the learned potential PET-MAD choosing the steps (122 atoms): 1,566 s on 16 vCPUs (AMD EPYC).", "rev-vdW-DF2 relaxation of a slab in our DFT code (108 atoms): 56 s on 16 vCPUs (AMD EPYC).", "rev-vdW-DF2 single point on a slab in our DFT code, with a search for lower electronic states, 3 runs (108 to 122 atoms): 31 to 1,487 s each on 16 vCPUs (AMD EPYC, Intel Xeon).", "r²SCAN+rVV10 single point on a slab in our DFT code, with a search for lower electronic states, 2 runs (108 to 122 atoms): 227 to 324 s each on 16 vCPUs (AMD EPYC, Intel Xeon).", "optB88-vdW single point on a slab in our DFT code, with a search for lower electronic states, 2 runs (108 to 122 atoms): 95 to 251 s each on 16 vCPUs (Intel Xeon).", "RPBE single point on a slab in our DFT code, with a search for lower electronic states, 2 runs (108 to 122 atoms): 98 to 122 s each on 16 vCPUs (AMD EPYC, Intel Xeon).", "searches for saddles and their ends with a learned potential, and not DFT (122 atoms): 28 s on one shared H100.", "rev-vdW-DF2 force constants of an adsorbate by finite differences in our DFT code, 3 runs (122 atoms): 756 to 788 s each on 16 vCPUs (AMD EPYC, Intel Xeon)."]}